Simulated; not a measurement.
{"formula": "Ag2Nb3TeS6", "space_group": "Amm2", "property": "Bader charges", "method": {"name": "r²SCAN, with Bader's analysis of the density", "program": "our DFT code", "known_error": "In our tests on over 100 crystals, our DFT code's and VASP's mean charges of an element differed by 0.01 e in the median, and by about 0.3 e at most, in perchlorates, where our DFT code's match a calculation with all the electrons."}, "notes": ["A Bader charge is not an oxidation state: in a salt it's usually smaller, and in an alloy it also counts how the atoms share the space.", "Our own script averages the atoms' charges, and gives any maximum of the density on a bond between two like atoms of a non-metal or metalloid to those atoms.", "Electrons between the atoms, as in an electride, count as an atom's unless the density has a maximum there.", "The values leave out spin–orbit coupling."], "values": {"mean_charges_e": {"Ag": 0.37, "Nb": 1.58, "Te": 0.13, "S": -0.94}, "mean_basin_volumes_Å3": {"Ag": 21.5, "Nb": 12.9, "Te": 30.7, "S": 20.8}}, "structure": {"cell": {"a": 8.236, "b": 9.975, "c": 5.774}, "sites": [["Ag", "4d", 0, 0.1742, 0], ["Nb", "2b", 0.5, 0, 0.097], ["Nb", "4e", 0.5, 0.1693, 0.6057], ["Te", "2a", 0, 0, 0.4296], ["S", "4c", 0.3177, 0, 0.4343], ["S", "8f", 0.3079, 0.1669, 0.937]], "relaxed_in": "r²SCAN", "starting_structure": "a calculated one from the Materials Project"}, "ground_state": {"method": "r²SCAN", "program": "our DFT code", "energy_above_hull_meV_per_atom": 0, "magnetic_order": "none"}, "notes_on_the_results": {"notes": ["The remaining notes are on the crystal's structure and ground state.", "The ground state's Fermi level lies about 0.4 eV below a gap of about 0.7 eV, with 1 hole between them for every 12 atoms."]}, "run_times": {"this_property": ["Our DFT code, r²SCAN single point with Bader charges (12 atoms, 360 k-points): 46 s on 4 vCPUs (AMD EPYC)."]}}